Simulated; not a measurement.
{"formula": "FeRu2(CO)6Cl6·3H2O", "space_group": "P-1", "property": "Mössbauer parameters", "of": {"nucleus": "99Ru"}, "method": {"name": "r²SCAN+rVV10", "program": "dft", "known_error": "In our tests its isomer shifts missed 11 measured ones by 0.06 mm/s on average, of a range of 1.9."}, "notes": ["The hyperfine field rests on the calculated magnetic order, leaves out its orbital and dipolar parts, which can be as large, and isn't given as a value. In our tests on two oxides, with parallel spins, it was 0.9 and 2.9 times the measured one.", "The isomer shift is against Ru metal, from the density at the nucleus by a straight line that is fitted to the measured shifts of 11 sites. Four of those are complex ions, which we calculated in salts of our own choice. We haven't compared this nucleus's calculated couplings with measured ones.", "The gradients are those of the magnetic state, whose order, uneven filling of the orbitals or slight distortion can give a site a gradient or an asymmetry that the structure's symmetry forbids.", "The remaining notes are on the crystal's structure and ground state.", "In our tests on oxides, the gap in r²SCAN with a U missed measured ones by 0.5 eV on average, and was about as often too wide as too narrow.", "r²SCAN+U+rVV10 can choose the wrong magnetic order, or give one to a crystal that really has none."], "caution": "The crystal's structure or ground state is in some doubt; see the notes after the results.", "values": {"sites": {"Ru1": {"isomer_shift_mm_per_s": -0.09, "quadrupole_coupling_mm_per_s": -0.27, "Vzz_1e21_V_per_m2": -3.44, "asymmetry": 0.35, "Vzz_axis": "at 76° to its shortest bond (to C)", "contact_hyperfine_field_T": null}, "Ru2": {"isomer_shift_mm_per_s": -0.09, "quadrupole_coupling_mm_per_s": 0.15, "Vzz_1e21_V_per_m2": 1.94, "asymmetry": 0.18, "Vzz_axis": "at 43° to its shortest bond (to C)", "contact_hyperfine_field_T": null}}, "mean_isomer_shift_mm_per_s": -0.09}, "structure": {"cell": {"a": 6.751, "b": 11.708, "c": 12.424, "alpha": 103.58, "beta": 99.91, "gamma": 96.56}, "sites": [["Fe", "2i", 0.239, 0.363, 0.1634], ["Ru", "2i", 0.0352, 0.0956, 0.2314], ["Ru", "2i", 0.1937, 0.6485, 0.3476], ["H", "2i", 0.1098, 0.368, 0.9407], ["H", "2i", 0.2603, 0.4892, 1.0038], ["H", "2i", 0.3273, 0.6796, 0.0839], ["H", "2i", 0.4218, 0.7383, 0.8044], ["H", "2i", 0.4341, 0.695, 0.917], ["H", "2i", 0.5222, 0.6317, 0.0522], ["C", "2i", 0.0246, 0.2854, 0.6], ["C", "2i", 0.095, 0.0259, 0.3519], ["C", "2i", 0.1593, 0.0406, 0.8468], ["C", "2i", 0.2287, 0.5678, 0.4627], ["C", "2i", 0.2471, 0.0365, 0.1637], ["C", "2i", 0.3811, 0.7834, 0.4367], ["O", "2i", 0.1269, 0.9802, 0.4229], ["O", "2i", 0.1558, 0.2426, 0.5712], ["O", "2i", 0.2259, 0.4044, 0.0027], ["O", "2i", 0.2453, 0.5201, 0.5328], ["O", "2i", 0.2787, 0.1226, 0.8897], ["O", "2i", 0.3744, 0.0041, 0.122], ["O", "2i", 0.3791, 0.6318, 0.0225], ["O", "2i", 0.4854, 0.2807, 0.1353], ["O", "2i", 0.492, 0.8668, 0.4866], ["Cl", "2i", 0.0383, 0.8106, 0.9244], ["Cl", "2i", 0.0346, 0.5231, 0.781], ["Cl", "2i", 0.1409, 0.7525, 0.198], ["Cl", "2i", 0.2283, 0.817, 0.6841], ["Cl", "2i", 0.2692, 0.2793, 0.3326], ["Cl", "2i", 0.4612, 0.5602, 0.2656]], "relaxed_in": "r²SCAN+U+rVV10 (U = 2.5 eV on Fe)", "starting_structure": "a measured one from the Crystallography Open Database"}, "ground_state": {"method": "r²SCAN+U+rVV10", "program": "dft", "energy_above_hull_meV_per_atom": 25, "magnetic_order": "ferromagnetic", "kind_of_order_is_decided_in_this_method": false}, "notes_on_the_results": {"notes": ["The parameters are for atoms at rest. Velocities are for the γ ray of 89.4 keV. They are calculated without the U, on the structure and in the magnetic order that r²SCAN+U+rVV10 gave. The coupling is eQVzz, for the excited level's tabulated quadrupole moment Q of +231 mb (Stone, IAEA, INDC(NDS)-0833, 2021). A site's number counts its element's sites in the structure's order.", "At Ru1 the calculation gives a contact hyperfine field of −0.3 T, counted as positive along the crystal's net spin moment.", "At Ru2 the calculation gives a contact hyperfine field of +0.3 T, counted as positive along the crystal's net spin moment.", "By Löwdin's projections, Ru1's d orbitals hold 6.92 electrons, and dxy + dx²−y² − (dxz + dyz)/2 − dz² is −0.03, with z along the axis of Vzz; Ru2's d orbitals hold 6.93 electrons, and dxy + dx²−y² − (dxz + dyz)/2 − dz² is +0.04, with z along the axis of Vzz. These counts move charge from anions to cations, so they compare only between sites with like neighbours, and to about 0.03 electron. A positive imbalance makes Vzz more positive, but uneven p orbitals, which aren't counted, often outweigh it.", "The remaining notes are on the crystal's structure and ground state.", "The magnetic order is undecided, since the lowest states are too close to rank with confidence.", "The electrons with a U may settle in several states, and this is the lowest that a search found in this cell."]}, "run_times": {"this_property": ["r²SCAN+rVV10 single point, 3 runs (60 atoms, spin-polarised): from 49 s (12 k-points) to 7.2 min (54 k-points) on 16 vCPUs, summing to 14 min.", "r²SCAN+rVV10 single point with electric field gradients (60 atoms, 54 k-points, spin-polarised): 6.0 min on 16 vCPUs (Intel Xeon).", "Together these used 5.3 vCPU-hours."]}}